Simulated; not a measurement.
{"formula": "Cu2ZnGeSe4", "space_group": "I-42m", "property": "quasiparticle band gap", "method": {"name": "G₀W₀ from HSE06 with the DFT code's correction for the incomplete basis, without phonons or spin–orbit coupling", "program": "The DFT code, with the basis correction from", "known_error": "In our tests on 40 compounds of Cu, G₀W₀ from HSE06 with the basis correction and the self-energy's diagonal alone missed 27 measured band gaps by 0.2 eV on average (by 5% in the median) and by 0.9 at worst, and was too wide in 20 and too narrow in 7. It lay from 0.15 eV above to 0.96 eV above the 13 measured optical gaps, which excitons can lower, and differed from them by 14% in the median. Spin–orbit coupling was included in 1 of those tests."}, "structure": {"cell": {"a": 5.578, "c": 11.192}, "sites": [["Cu", "4d", 0, 0.5, 0.25], ["Zn", "2a", 0, 0, 0], ["Ge", "2b", 0, 0, 0.5], ["Se", "8i", 0.245, 0.245, 0.3709]], "relaxed_in": "r²SCAN", "starting_structure": "a calculated one from the Materials Project"}, "values": {"band_gap_eV": 1.12, "gap_type": "direct", "valence_top_at": "Γ", "conduction_bottom_at": "Γ", "least_direct_gap_eV": 1.12, "numerical_error_eV": 0.25, "quasiparticle_weight_at_valence_top": 0.74, "quasiparticle_weight_at_conduction_bottom": 0.78, "gap_between_the_same_states_in_HSE06_eV": 0.81, "gap_between_the_same_states_with_bare_exchange_eV": 7.3}, "measured": ["Measured on Cu2ZnGeSe4 (phase not stated): band gap 1.6 eV (direct).", "Measured on ZnCu2GeSe4 (I-4): band gap 1.38 eV (powder, diffuse reflectance).", "Measured on Cu2ZnGeSe4 (tetragonal): band gap 1.63 eV."], "ground_state": {"method": "r²SCAN", "program": "dft", "energy_above_hull_meV_per_atom": 8, "band_gap_eV": 0.09, "magnetic_order": "none"}, "notes_on_the_results": {"notes": ["On 75 k-points, with the screening and the empty bands cut off at 100 eV, G₀W₀'s gap is an unconverged 0.80 eV between the final edge states. Extrapolating the mesh, from 32 and 75 points, changes that by +0.05 eV. The DFT code's own correction for the incomplete basis, taken from two further runs on that finer mesh, one without it and one with it and with the program's own choice of bands and screening cutoff, changes it by +0.26 eV. The numerical error is about ±0.25 eV, mostly from the basis. The basis's share of that error isn't measured for this crystal, but is taken as 40% of the correction, and at least 0.25 eV.", "The compact d levels of Cu and Zn converge very slowly with the basis in GW, so where they form a band edge, the gap rests on the DFT code's correction for that basis, and may be off by a few tenths of an eV. Its accuracy isn't established for Zn, where the error may be larger.", "Spin–orbit coupling leaves r²SCAN with little or no gap, so its effect isn't estimated.", "As is usual, this G₀W₀ takes only the self-energy's diagonal, and linearises the quasiparticle equation. The weights Z are from the runs without the basis correction.", "The DFT code gives the quasiparticle levels and their correction for the basis, and our own scripts extrapolate them in k-points and interpolate them onto a denser mesh of k-points."]}, "run_times": {"this_property": ["G₀W₀@HSE06 quasiparticle energies with their ground state (8 atoms, 32 k-points, 459 bands, 100 eV screening cutoff): 12 min on 4 vCPUs (AMD EPYC).", "G₀W₀@HSE06 quasiparticle energies with their ground state (8 atoms, 75 k-points, 459 bands, 100 eV screening cutoff): 10 min on 16 vCPUs (AMD EPYC).", "r²SCAN single point with band energies, 2 runs (8 atoms, 245 k-points): 35 s (bands at 2 k-points) and 40 s (bands at 13 k-points) on 4 vCPUs (Intel Xeon).", "G₀W₀@HSE06 quasiparticle energies without the basis correction, with their ground state (8 atoms, 75 k-points, 459 bands, 100 eV screening cutoff): 7.6 min on 4 vCPUs (Intel Xeon).", "G₀W₀@HSE06 quasiparticle energies with the basis correction, with their ground state (8 atoms, 75 k-points, 306 bands, 100 eV screening cutoff): 6.8 min on 4 vCPUs (Intel Xeon).", "r²SCAN+SOC single point with band energies (8 atoms, 147 k-points, with a search for the band edges): 65 s on 16 vCPUs (AMD EPYC).", "Together these used 4.9 vCPU-hours."]}}